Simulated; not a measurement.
{"formula": "Be2Ge2AsP3", "space_group": "C2", "property": "point defect", "of": {"defect": "Li on Be's site"}, "method": {"name": "DD-RSH-CAM supercell at one k-point, with the atoms held where r²SCAN left them after a search in PBEsol, and corrected for its size", "program": "VASP 6.6.1, with our DFT code for the band gap and the permittivities, and pydefect 0.10.1 for the correction", "known_error": "Four deep acceptors' levels were 0.4 to 1.2 eV deeper than measured."}, "notes": ["Charges from +1 to −1 were calculated, in a supercell of 48 atoms whose images lie 9.8 Å apart. There, at one mean-value k-point, away from Γ, VASP relaxed eight defect structures with PBEsol, and then, with r²SCAN, the best at each charge that the defect held. A relaxation stops, often at its first step in the second functional, once it is predicted to gain under 4 meV more in the first or 8 meV in the second, and that gain is counted. One that runs out of steps may have up to 50 meV left. The size correction (after Kumagai and Oba) uses a static permittivity of 11.0 to 11.3 by axis.", "Only the nearest neighbours are listed, so longer bonds may be left out.", "A shallow level's depth isn't the hybrid's own, since the model takes its mass and permittivity from the study in r²SCAN."], "caution": "Some of these results are doubtful; see the notes after them.", "structure": {"cell": {"a": 11.739, "b": 5.235, "c": 5.241, "beta": 116.47}, "sites": [["Be", "4c", 0.1283, 0, 0.87], ["Ge", "4c", 0.1265, 0.513, 0.3815], ["As", "2a", 0, 0.2265, 0], ["P", "2b", 0, 0.7838, 0.5], ["P", "4c", 0.2499, 0.2571, 0.7739]], "relaxed_in": "r²SCAN", "starting_structure": "a calculated one from the Open Quantum Materials Database"}, "values": {"host_band_gap_eV": 1.52, "stable_charges": [0, -1], "transition_levels": [{"charges": "0/-1", "above_valence_band_eV": 0.04, "below_conduction_band_eV": 1.49, "kind": "shallow acceptor"}]}, "ground_state": {"method": "r²SCAN", "program": "our DFT code", "energy_above_hull_meV_per_atom": 4, "magnetic_order": "none"}, "notes_on_the_results": {"notes": ["VASP then ran DD-RSH-CAM on two of the defect's structures and on the perfect cell, with the atoms held. Those are the states that were stable in r²SCAN or might become so, and the hybrid hasn't tested any other charge. The valence-band top is the perfect cell's highest level, moved by r²SCAN's step from its k-point to the true top, and the gap of 1.5 eV is DD-RSH-CAM's by our DFT code. DD-RSH-CAM's share of exact exchange falls from 100% at short range to 10% at long range, which is the inverse of the crystal's electronic permittivity, and is half way between at 0.4 Å.", "As the Fermi level rises through the gap, the defect's charge goes from 0 to −1. (0/−1) is shallow: no deeper state of its hole was found, and a hydrogen-like model with a calculated band mass of 0.32 free-electron masses binds it by roughly 0.036 eV. No positive state was found to be stable in the gap.", "Counting from the valence-band top, the study from r²SCAN's energies, in HSE06's gap of 1.5 eV, has (0/−1) shallow, about 0.036 eV from the valence-band top by a hydrogen-like model.", "At a charge of −1, it has 3 P at 2.31 Å and 1 As at 2.36 Å, where Be had 3 P at 2.18 Å and 1 As at 2.25 Å.", "In DD-RSH-CAM some of the charge is in a band at a charge of 0, so that state is left out.", "These further numbers aren't settled. A state at a charge of 0 isn't counted, since some of the charge is in a band. If it is counted, then by DD-RSH-CAM's own states, at 0 and −1, (0/−1) lies 0.29 eV above the valence-band top. The energy of so spread a hole depends on the cell. At its one k-point, the perfect crystal's highest filled level lies 0.19 eV below the valence-band top, and the hole gains up to 0.20 eV by exchange with itself.", "The remaining notes are on the crystal's structure and ground state.", "At its size, the gap in r²SCAN is typically 20 to 40% too narrow, by our tests, and can be under half the real one."]}, "run_times": {"this_property": ["Our DFT code, r²SCAN DFPT permittivity and Born charges with their ground state (8 atoms, 147 k-points, 9×9×9 k-mesh for the density and further k-points of its own for the field's response): 2.5 min on 4 vCPUs (AMD EPYC 9R45).", "Our DFT code, RPA@r²SCAN dielectric matrix at one q-point with its ground state (8 atoms, 6 k-points, 1,294 empty bands, 150 eV screening cutoff): 21 s on 16 vCPUs (AMD EPYC).", "Our DFT code, DD-RSH-CAM single point (8 atoms, 5×5×5 k-mesh): 56 s on 16 vCPUs (AMD EPYC).", "Our DFT code, DD-RSH-CAM's screened stand-in single point with band energies (8 atoms, 5×5×5 k-mesh, bands at 3 k-points): 93 s on 16 vCPUs (AMD EPYC).", "Our DFT code, r²SCAN single point, 2 runs (8 atoms): 6 s (72 k-points) and 11 s (245 k-points) on 4 vCPUs (AMD EPYC).", "Our DFT code, HSE06 single point with band energies (8 atoms, 5×5×5 k-mesh, bands at 3 k-points): 60 s on 16 vCPUs (AMD EPYC).", "Our DFT code, r²SCAN single point with band energies (8 atoms, 128 k-points, bands at 4 k-points): 6 s on 4 vCPUs (AMD EPYC 9R45).", "Our DFT code, r²SCAN DFPT Γ-point phonons, permittivity and Born charges with their ground state (8 atoms, 147 k-points, 9×9×9 k-mesh for the density and further k-points of its own for the field's response): 51 s on 16 vCPUs (AMD EPYC).", "pydefect, finite-size charge corrections, 8 runs: 2 to 3 s each on 4 vCPUs, summing to 17 s.", "Its runs, timed or not, include those on the perfect crystal, and the semilocal search for the defect's structures."]}}